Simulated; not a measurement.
{"formula": "MgCdTeSe", "space_group": "R3m", "property": "quasiparticle band gap", "method": {"name": "G₀W₀ from r²SCAN, without phonons or spin–orbit coupling, but for the values that name the coupling", "program": "dft", "known_error": "In our tests on 16 semiconductors with heavy atoms, none an oxide, G₀W₀ from r²SCAN missed the measured band gap by 0.2 eV on average without spin–orbit coupling, and by 0.13 with it."}, "notes": ["For the gap with spin–orbit coupling, each band edge is moved as the coupling moves it in r²SCAN.", "The DFT code gives the quasiparticle levels, and our own scripts extrapolate them in plane waves and k-points and interpolate them onto a denser mesh of k-points."], "structure": {"cell": {"a": 4.409, "c": 21.656}, "sites": [["Mg", "3a", 0, 0, 0], ["Cd", "3a", 0, 0, 0.4864], ["Te", "3a", 0, 0, 0.8709], ["Se", "3a", 0, 0, 0.364]], "relaxed_in": "r²SCAN+rVV10", "starting_structure": "a calculated one from the Alexandria database"}, "values": {"band_gap_eV": 2.3, "gap_type": "direct", "valence_top_at": "Γ", "conduction_bottom_at": "Γ", "least_direct_gap_eV": 2.3, "numerical_error_eV": 0.05, "quasiparticle_weight_at_valence_top": 0.78, "quasiparticle_weight_at_conduction_bottom": 0.81, "gap_between_the_same_states_in_r²SCAN_eV": 1.56, "gap_between_the_same_states_with_bare_exchange_eV": 6.8, "band_gap_with_spin_orbit_eV": 2.04, "least_direct_gap_with_spin_orbit_eV": 2.04}, "ground_state": {"method": "r²SCAN+rVV10", "program": "dft", "energy_above_hull_meV_per_atom": 72, "band_gap_eV": 1.5, "band_gap_with_spin_orbit_eV": 1.24, "magnetic_order": "none"}, "notes_on_the_results": {"notes": ["G₀W₀ starts from r²SCAN without rVV10, whose gap on this structure is 1.56 eV.", "On 108 k-points, with the screening and the empty bands cut off at 100 eV, G₀W₀'s gap is an unconverged 2.18 eV. Extrapolating the mesh, from 64 and 108 points, changes that by 0.00 eV. Extrapolating the basis, by runs with harder PAW files and cutoffs of up to 400 eV on a coarser mesh, and by a remainder that is fitted to higher cutoffs in small cells, changes it by +0.13 eV. The numerical error is about ±0.05 eV, mostly from the basis."]}, "run_times": {"this_property": ["G₀W₀@r²SCAN quasiparticle energies with their ground state, 5 runs (4 atoms): from 10 s (4 k-points, 307 bands, 100 eV screening cutoff) to 57 s (108 k-points, 307 bands, 100 eV screening cutoff) on 4 vCPUs (Intel Xeon), summing to 2.5 min.", "G₀W₀@r²SCAN quasiparticle energies with their ground state (4 atoms, 4 k-points, 2,238 bands, 400 eV screening cutoff): 27 s on 16 vCPUs (Intel Xeon).", "r²SCAN+rVV10 single point with band energies (4 atoms, 108 k-points, bands at 22 k-points): 5 s on 4 vCPUs (Intel Xeon 6975P-C).", "r²SCAN single point, 2 runs (4 atoms): 7 s (108 k-points) and 10 s (338 k-points) on 4 vCPUs (AMD EPYC).", "r²SCAN single point with band energies, 2 runs (4 atoms, 108 k-points): 6 s (bands at 3 k-points) and 11 s (bands at 68 k-points) on 4 vCPUs (AMD EPYC).", "r²SCAN+SOC single point with band energies (4 atoms, 108 k-points, with a search for the band edges over many further k-points): 11 s on 4 vCPUs (AMD EPYC 9R45).", "Together these used 21 vCPU-minutes."]}}